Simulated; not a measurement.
{"formula": "La2Pd3Sb", "space_group": "P6_3/mmc", "property": "Mössbauer parameters", "of": {"nucleus": "121Sb"}, "method": {"name": "r²SCAN", "program": "dft", "known_error": "In our tests its isomer shifts missed 16 measured ones by 0.5 mm/s on average, and its quadrupole couplings missed 83 measured ones of various elements, three of them Sb's, by 10% in the median."}, "notes": ["The parameters are for atoms at rest. Velocities are for the γ ray of 37.13 keV. The coupling is eQVzz, for the ground level's tabulated quadrupole moment Q of −543 mb (Stone, IAEA, INDC(NDS)-0833, 2021).", "The isomer shift is against InSb, from the density at the nucleus by a straight line that is fitted to the measured shifts of 16 sites. In our tests that line put InSb itself at +0.47 mm/s, and not at zero. How well it ranks similar crystals hasn't been tested.", "Spin–orbit coupling is left out, which can move the gradients at and beside Sb. In our tests it moved some heavy elements' by next to nothing, and Bi's in Bi₂Se₃ by over half."], "structure": {"cell": {"a": 4.578, "c": 15.978}, "sites": [["La", "4e", 0, 0, 0.1187], ["Pd", "2c", "1/3", "2/3", 0.25], ["Pd", "4f", "1/3", "2/3", 0.5002], ["Sb", "2d", "1/3", "2/3", 0.75]], "relaxed_in": "r²SCAN", "starting_structure": "a calculated one from the Alexandria database"}, "values": {"sites": {"Sb": {"isomer_shift_mm_per_s": 1.84, "quadrupole_coupling_mm_per_s": 2.19, "Vzz_1e21_V_per_m2": -5.0, "asymmetry": 0, "Vzz_axis": "along c"}}}, "ground_state": {"method": "r²SCAN", "program": "dft", "energy_above_hull_meV_per_atom": 67, "magnetic_order": "none"}, "notes_on_the_results": {"notes": ["By Löwdin's projections, Sb's valence shell holds 1.50 s and 3.81 p electrons, of which the p orbital along the axis of Vzz holds 1.33 electrons, and the two across it 1.24 each on average. These counts move charge from anions to cations, so they compare only between sites with like neighbours, and to about 0.03 electron. In our tests an imbalance of under 0.2 electron followed the gradient poorly. In a few test crystals an s electron was worth about −19 mm/s of shift, and a p electron +1."]}, "run_times": {"this_property": ["r²SCAN single point with electric field gradients (12 atoms, 784 k-points): 18 s on 16 vCPUs (Intel Xeon).", "r²SCAN single point with electric field gradients (12 atoms, 484 k-points): 22 s on 4 vCPUs (AMD EPYC).", "r²SCAN single point (12 atoms, 484 k-points): 34 s on 4 vCPUs (AMD EPYC).", "Together these used 8.5 vCPU-minutes."]}}